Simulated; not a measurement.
{"formula": "Y2SiO5", "space_group": "P2_1/c", "property": "point defect", "of": {"defect": "Cl on O's site", "site": ["O", "4e", 0.1139, 0.119, 0.94]}, "method": {"name": "DD-RSH-CAM supercell at one k-point, with the atoms held where r²SCAN left them after a search in PBEsol, and corrected for its size", "program": "VASP 6.6.1, with our DFT code for the band gap and the permittivities, and pydefect 0.10.1 for the correction", "known_error": "Seventeen donors' levels were 0.19 eV from measured ones on average, but the six deeper than 0.1 eV were 0.4 off and the worst 1.7."}, "notes": ["Only the nearest neighbours are listed, so longer bonds may be left out.", "In our tests on nine oxides of Zn, Cd or main-group metals, DD-RSH-CAM's gap was always wider than the measured one, by 0.7 eV on average. So this gap may be too wide, and levels may lie nearer one edge or both than is given.", "The remaining notes are on the crystal's structure and ground state.", "The gap in r²SCAN is typically 20 to 30% too narrow, by our tests."], "caution": "Some of these results are doubtful; see the notes after them.", "values": {"host_band_gap_eV": 8.17, "stable_charges": [1, -1], "further_charges_may_be_stable": true, "transition_levels": [{"charges": "+1/-1", "above_valence_band_eV": 7.07, "below_conduction_band_eV": 1.11}]}, "structure": {"cell": {"a": 9.051, "b": 6.872, "c": 6.689, "beta": 106.13}, "sites": [["Y", "4e", 0.0268, 0.1253, 0.2325], ["Y", "4e", 0.3763, 0.1394, 0.0621], ["Si", "4e", 0.2995, 0.5884, 0.0277], ["O", "4e", 0.1153, 0.6352, 0.9922], ["O", "4e", 0.1139, 0.119, 0.94], ["O", "4e", 0.292, 0.0713, 0.3404], ["O", "4e", 0.3747, 0.0487, 0.728], ["O", "4e", 0.3961, 0.7188, 0.5216]], "relaxed_in": "r²SCAN", "starting_structure": "a calculated one from the Open Quantum Materials Database"}, "ground_state": {"method": "r²SCAN", "program": "our DFT code", "energy_above_hull_meV_per_atom": 12, "magnetic_order": "none"}, "notes_on_the_results": {"notes": ["Charges from +1 to −3 were calculated, in a supercell of 64 atoms whose images lie 9.6 Å apart. There, at one mean-value k-point, away from Γ, VASP relaxed 21 defect structures with PBEsol, and then, with r²SCAN, the best at each charge that the defect held. A relaxation stops, often at its first step in the second functional, once it is predicted to gain under 4 meV more in the first or 8 meV in the second, and that gain is counted. One that runs out of steps may have up to 50 meV left. The size correction (after Kumagai and Oba) uses a static permittivity of 12.0 to 13.8 by axis. Of three sites it is on the one that is lowest at a charge of +1, by 0.66 and 0.67 eV in PBEsol. Its other charges were started only there, and on another site its levels may differ. Of the five sites that O has, only three were calculated.", "VASP then ran DD-RSH-CAM on six of the defect's structures and on the perfect cell, with the atoms held. Those are the states that were stable in r²SCAN or might become so, and the hybrid hasn't tested any other charge. The valence-band top is the perfect cell's highest level, moved by r²SCAN's step from its k-point to the true top, and the gap of 8.2 eV is DD-RSH-CAM's by our DFT code. DD-RSH-CAM's share of exact exchange falls from 100% at short range to 28% at long range, which is the inverse of the crystal's electronic permittivity, and is half way between at 0.3 Å.", "The study in r²SCAN has these doubts. A charge more negative than −1 would be unusual for this defect, and isn't counted. Its last electrons may be trapped on the host's atoms beside it. By this method an electron also traps itself in the perfect crystal, by 0.55 eV, so no more than the rest of its depth binds it to the defect. Whether a charge more negative than −1 is stable isn't known, since that turns on an energy that this method can't give. The hybrid ran only on its structures, so a level beside a charge of −2 isn't settled here either.", "As the Fermi level rises through the gap, the defect's charge seems to go from +1 to −1, then −2. (+1/−1) lies 7.07 eV above the valence-band top and 1.11 eV below the conduction-band bottom. It takes more than one electron at once (negative U), and there the charge 0 lies 0.14 eV higher. (−1/−2) isn't settled, and came out 7.32 eV above the valence-band top and 0.86 eV below the conduction-band bottom.", "Counting from the valence-band top, the study from r²SCAN's energies, in HSE06's gap of 6.5 eV, has (+1/0) at 5.52 eV; (0/−1) unsettled at 5.89 eV; (−1/−2) at 6.04 eV. That puts (+1/0) 1.00 eV and (−1/−2) 0.48 eV below HSE06's conduction-band bottom. That study's energy at a charge of 0 isn't plain r²SCAN's, whose self-interaction tends to spread a carrier. The trapped electron's energy is taken from its orbital, as calculated in the same structure without that carrier. Not all of that study's levels are settled.", "At a charge of +1, it has 4 Y at 2.52 to 2.69 Å and 5 O at 2.70 to 3.03 Å, where O had 4 Y at 2.23 to 2.30 Å and 4 O at 2.73 to 2.91 Å, and lies 0.3 Å off the site. At a charge of −1, it has 4 Y at 2.55 to 2.72 Å and 3 O at 2.72 to 2.87 Å, where O had 4 Y at 2.23 to 2.30 Å and 2 O at 2.73 to 2.86 Å, and lies 0.3 Å off the site, and one O atom has moved 1.2 Å away from the defect's site. At a charge of −2, with one unpaired electron and 60% of the atoms' spin on three Y, it has 4 Y at 2.56 to 2.72 Å and 4 O at 2.73 to 3.11 Å, where O had 4 Y at 2.23 to 2.30 Å and 3 O at 2.73 to 2.91 Å, and lies 0.3 Å off the site, and one O atom has moved 1.4 Å away from the defect's site.", "With self-interaction taken out, the study in r²SCAN traps an electron 1.00 eV from the conduction-band bottom, at a charge of 0. Methods can differ by half an eV or more on such a carrier, even on one structure.", "The remaining notes are on the crystal's structure and ground state.", "The crystal lies 12 meV per atom above another structure of this formula, a measured one (COD 1542007) in space group C2/c."]}, "run_times": {"this_property": ["Our DFT code, r²SCAN DFPT permittivity and Born charges with their ground state (32 atoms, 24 k-points, further k-points of its own for the field's response): 18 s on 16 vCPUs (AMD EPYC).", "Our DFT code, RPA@r²SCAN dielectric matrix at one q-point with its ground state (32 atoms, 2 k-points, 1,667 empty bands, 150 eV screening cutoff): 61 s on 16 vCPUs (AMD EPYC).", "Our DFT code, DD-RSH-CAM single point (32 atoms, 18 k-points): 80 s on 16 vCPUs (AMD EPYC).", "Our DFT code, DD-RSH-CAM's screened stand-in single point with band energies (32 atoms, 18 k-points, bands at 2 k-points): 2.0 min on 16 vCPUs (AMD EPYC).", "Our DFT code, r²SCAN single point (32 atoms, 24 k-points): 12 s on 4 vCPUs (AMD EPYC).", "Our DFT code, HSE06 single point with band energies (32 atoms, 18 k-points, bands at 2 k-points): 91 s on 16 vCPUs (AMD EPYC).", "Our DFT code, r²SCAN single point with band energies (32 atoms, 54 k-points, bands at 4 k-points): 13 s on 16 vCPUs (AMD EPYC).", "Our DFT code, r²SCAN DFPT Γ-point phonons, permittivity and Born charges with their ground state (32 atoms, 24 k-points, further k-points of its own for the field's response): 72 s on 16 vCPUs (AMD EPYC).", "pydefect, finite-size charge corrections, 34 runs: 2 to 4 s each on 4 vCPUs, summing to 85 s.", "Its runs, timed or not, include those on the perfect crystal, and the semilocal search for the defect's structures."]}}